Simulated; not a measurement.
{"formula": "Ni2Pd9Zn", "space_group": "P4/mmm", "property": "relaxed structure and formation energy", "method": {"name": "r²SCAN", "program": "dft", "known_error": "On magnetic metals in our tests, it missed measured formation enthalpies by 0.08 eV per atom and volumes by 2% on average. Its competing phases and elements may have used any of our builds. Put on one zero, their energies agreed within 0.13 meV per atom in nine of ten, but about one magnetic run in fifty ended in another state."}, "notes": ["A learned potential took the relaxation's first steps, and DFT finished it. No distortion of lower symmetry was looked for, except any that an order of spins or orbitals brings, so the crystal may be unstable against one.", "The hull is built from a list of measured and predicted phases of these elements, in the same method. Most of those were relaxed by a learned potential and then loosely by DFT, which in a few left the potential's cell as it was.", "In our tests the cohesive energies of 22 transition metals missed by 0.4 eV per atom on average, and a compound carries its elements' errors in proportion.", "The states at the Fermi level are averaged over about 0.1 eV.", "A label such as Pd1 counts that element's sites, in the structure's order.", "The formation energy is relative to ferromagnetic fcc Ni, fcc Pd (ferromagnetic in r²SCAN, unlike the real metal; the moments lower that metal by about 10 meV per Pd atom) and hcp Zn.", "Our list of phases has no other structure of this formula, so none was compared.", "r²SCAN can give a metal moments that are too large, or that the real one lacks, and can choose the wrong order."], "caution": "Some of these results are doubtful; see the notes after them.", "structure": {"cell": {"a": 3.85, "c": 11.535}, "sites": [["Ni", "2g", 0, 0, 0.3336], ["Pd", "1c", 0.5, 0.5, 0], ["Pd", "2e", 0, 0.5, 0.5], ["Pd", "2h", 0.5, 0.5, 0.3351], ["Pd", "4i", 0, 0.5, 0.1696], ["Zn", "1a", 0, 0, 0]], "relaxed_in": "r²SCAN", "before_relaxation": {"source": "a calculated one from the Alexandria database", "space_group": "P4/mmm", "cell": {"a": 3.881, "c": 11.674}, "sites": [["Ni", "2g", 0, 0, 0.3359], ["Pd", "1c", 0.5, 0.5, 0], ["Pd", "2e", 0, 0.5, 0.5], ["Pd", "2h", 0.5, 0.5, 0.3352], ["Pd", "4i", 0, 0.5, 0.17], ["Zn", "1a", 0, 0, 0]]}}, "values": {"formation_energy_eV_per_atom": -0.094, "energy_above_hull_meV_per_atom": 42, "cohesive_energy_eV_per_atom": 4.07, "band_gap_eV": 0.0, "states_at_fermi_level_per_eV_per_atom": 1.02, "unenhanced_sommerfeld_coefficient_mJ_per_K2_per_mol_of_atoms": 2.41, "density_g_per_cm3": 11.08, "volume_Å3_per_atom": 14.25, "magnetic_order": "ferromagnetic", "kind_of_order_is_decided_in_this_method": false, "net_moment_μB_per_formula_unit": 4.31, "dimensions_of_bonding": 3, "is_polar": false, "nearest_neighbours_Å": {"Ni–Pd": 2.7, "Pd–Pd": 2.71, "Pd–Zn": 2.72}, "neighbours": {"Ni": "12 Pd (4 at 2.70 and 8 at 2.72 Å) [cuboctahedron]", "Pd1": "4 Zn at 2.72 Å and 8 Pd at 2.74 Å [cuboctahedron]", "Pd2": "8 Pd (4 at 2.71 and 4 at 2.72 Å) and 4 Ni at 2.72 Å [cuboctahedron]", "Pd3": "8 Pd at 2.71 Å and 4 Ni at 2.72 Å [cuboctahedron]", "Pd4": "2 Ni at 2.70 Å, 8 Pd (2 at 2.71, 4 at 2.72 and 2 at 2.74 Å) and 2 Zn at 2.74 Å [cuboctahedron]", "Zn": "12 Pd (4 at 2.72 and 8 at 2.74 Å) [cuboctahedron]"}, "shortest_distances_of_other_pairs_Å": {"Ni–Ni": 3.84, "Ni–Zn": 3.85, "Zn–Zn": 3.85}, "lowest_mixture_of_other_formulas": [{"formula": "NiPd3", "space_group": "P4/mmm", "share_of_atoms": 0.667, "formation_energy_eV_per_atom": -0.023, "structure_is_by_analogy": true}, {"formula": "Pd2Zn", "space_group": "Pnma", "share_of_atoms": 0.208, "formation_energy_eV_per_atom": -0.48, "structure_is_from": "the Materials Project"}, {"formula": "Pd8Zn", "space_group": "I4/mmm", "share_of_atoms": 0.125, "formation_energy_eV_per_atom": -0.166, "structure_is_from": "OQMD"}], "energy_above_that_mixture_meV_per_atom": 42}, "notes_on_the_results": {"notes": ["The magnetic order is undecided, since an order that lay near or below parallel spins in rougher runs has no final run on this structure.", "A distortion to a lower symmetry shifts atoms by up to 0.03 Å, which is averaged out in the structure that is given.", "The search for the ground state has two passes, and its times and messages cover both. That descent is used where it ends clearly lower. The competing phases had no such descent, so a magnetic one may have a lower state too, which would raise the crystal against it.", "The filling of the orbitals can lower the symmetry, and so split sites and k-points that would be equivalent. The space group, polarity and names of k-points here are those of the structure with any slight distortion averaged out. To within 0.01 Å, the relaxed atoms themselves have the space group P2/m."]}, "run_times": {"relaxation_and_ground_state": ["The learned potential PET-OMat, first guess at the structure, which DFT may not use (12 atoms): 8 s on 4 vCPUs (AMD EPYC).", "r²SCAN single point, 5 runs (12 atoms): from 13 s (50 k-points, spin-polarised) to 31 s (256 k-points, spin-polarised, light settings) on 4 vCPUs, summing to 1.9 min.", "r²SCAN single point, 10 runs (spin-polarised): from 15 s (12 atoms, 256 k-points, light settings) to 66 s (24 atoms, 128 k-points, light settings) on 16 vCPUs, summing to 7.3 min.", "r²SCAN relaxation, 2 runs (12 atoms, spin-polarised): 21 s (256 k-points, 5 steps) and 25 s (486 k-points, 4 steps) on 16 vCPUs.", "r²SCAN single point, 4 runs (spin-polarised): from 49 s (24 atoms, 128 k-points, light settings) to 2.0 min (24 atoms, 300 k-points) on 16 vCPUs (AMD EPYC), summing to 4.7 min.", "r²SCAN single point (12 atoms, 256 k-points, spin-polarised, light settings): 82 s on 4 vCPUs (Intel Xeon).", "r²SCAN single point, 2 runs (24 atoms, 270 k-points, spin-polarised): 6.3 to 7.4 min each on 32 vCPUs.", "r²SCAN relaxation, 3 runs (spin-polarised): from 2.7 min (12 atoms, 600 k-points, 6 steps) to 18 min (24 atoms, 120 k-points, 6 steps) on 16 vCPUs (AMD EPYC), summing to 23 min.", "r²SCAN relaxation (24 atoms, 128 k-points, spin-polarised, 7 steps): 9.9 min on 4 vCPUs (Intel Xeon).", "r²SCAN search for the lowest filling of the orbitals, 3 runs (spin-polarised, light settings): from 3.9 min (12 atoms, 256 k-points) to 12 min (24 atoms, 128 k-points) on 4 vCPUs (Intel Xeon), summing to 24 min.", "r²SCAN relaxation, 2 runs (spin-polarised, 4 steps): 2.3 min (12 atoms, 648 k-points) and 13 min (24 atoms, 128 k-points) on 4 vCPUs (Intel Xeon).", "r²SCAN relaxation, 5 runs (24 atoms, spin-polarised): from 2.1 min (128 k-points, 4 steps) to 8.8 min (324 k-points, 4 steps) on 16 vCPUs (Intel Xeon), summing to 20 min.", "r²SCAN single point, 7 runs (spin-polarised): from 83 s (12 atoms, 648 k-points) to 8.7 min (24 atoms, 324 k-points) on 4 vCPUs (Intel Xeon), summing to 24 min.", "r²SCAN single point with band energies (12 atoms, 486 k-points, bands at 326 k-points, spin-polarised): 5.0 min on 4 vCPUs (Intel Xeon).", "Together these used 28 vCPU-hours."]}}